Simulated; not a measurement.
{"formula": "Bi2Ga4O9", "space_group": "Pbam", "property": "electric field gradients and quadrupole couplings", "method": {"name": "r²SCAN", "program": "dft", "known_error": "In our tests on 74 crystals, 83 quadrupole couplings of various elements lay typically 10% from the measured ones, and within 25% four times in five, though small ones can be far off."}, "notes": ["The gradients are for atoms at rest. Vzz is the tensor's principal value of largest size. A coupling is the size of eQVzz/h, for the isotope's tabulated quadrupole moment Q (Stone, IAEA, INDC(NDS)-0833, 2021, and for Bi arXiv:2503.19488). A site's number counts its element's sites in the structure's order. The gradients are calculated with harder PAW data than usual, which can change the gradients at elements other than Bi by about a tenth.", "Spin–orbit coupling is left out, which can move the gradients at and beside Bi. In our tests it moved some heavy elements' by next to nothing, and Bi's in Bi₂Se₃ by over half.", "The remaining notes are on the crystal's structure and ground state.", "With spin–orbit coupling a gap in r²SCAN is usually too narrow, so it needn't be nearer the real one than the gap without."], "caution": "Some of these results are doubtful; see the notes after them.", "structure": {"cell": {"a": 7.965, "b": 8.311, "c": 5.906}, "sites": [["Bi", "4g", 0.1748, 0.3297, 0], ["Ga", "4e", 0, 0, 0.2582], ["Ga", "4h", 0.1492, 0.6632, 0.5], ["O", "2d", 0, 0.5, 0.5], ["O", "4g", 0.1473, 0.0685, 0], ["O", "4h", 0.1321, 0.0927, 0.5], ["O", "8i", 0.1301, 0.7929, 0.2433]], "relaxed_in": "r²SCAN", "starting_structure": "a calculated one from the Materials Project"}, "values": {"sites": {"Bi": {"Vzz_1e21_V_per_m2": -54.1, "asymmetry": 0.06, "Vzz_axis": "at 48° to its shortest bond (to O)", "isotope": "209Bi", "quadrupole_coupling_size_MHz": 552, "highest_NQR_line_MHz": 91.9}, "Ga1": {"Vzz_1e21_V_per_m2": 2.64, "asymmetry": 0.94, "isotope": "69Ga", "quadrupole_coupling_size_MHz": 10.9, "highest_NQR_line_MHz": 6.21}, "Ga2": {"Vzz_1e21_V_per_m2": -3.9, "asymmetry": 0.23, "isotope": "69Ga", "quadrupole_coupling_size_MHz": 16.1, "highest_NQR_line_MHz": 8.13}, "O1": {"Vzz_1e21_V_per_m2": 10.7, "asymmetry": 0.23, "isotope": "17O", "quadrupole_coupling_size_MHz": 6.62, "highest_NQR_line_MHz": 1.97}, "O2": {"Vzz_1e21_V_per_m2": -3.43, "asymmetry": 0.64, "isotope": "17O", "quadrupole_coupling_size_MHz": 2.12, "highest_NQR_line_MHz": 0.596}, "O3": {"Vzz_1e21_V_per_m2": -7.96, "asymmetry": 0.54, "isotope": "17O", "quadrupole_coupling_size_MHz": 4.93, "highest_NQR_line_MHz": 1.41}, "O4": {"Vzz_1e21_V_per_m2": -7.34, "asymmetry": 0.57, "isotope": "17O", "quadrupole_coupling_size_MHz": 4.54, "highest_NQR_line_MHz": 1.29}}}, "measured": ["The measured quadrupole coupling of its Bi atoms is 608.3 MHz, for ²⁰⁹Bi, at 77 K, by nuclear quadrupole resonance, on a powder (Kravchenko et al., Zeitschrift für Naturforschung A, 1998).", "The measured asymmetry of the field gradient of its Bi atoms is 0.059, at 77 K, by ²⁰⁹Bi nuclear quadrupole resonance, on a powder (Kravchenko et al., Zeitschrift für Naturforschung A, 1998)."], "ground_state": {"method": "r²SCAN", "program": "dft", "energy_above_hull_meV_per_atom": 0, "magnetic_order": "none"}, "notes_on_the_results": {"notes": ["Among the atoms of Bi, Vzz lies along 2 different directions.", "By Löwdin's projections, Bi's p orbital along the axis of Vzz holds 0.68 electrons, and the two across it 0.48 each on average. These counts move charge from anions to cations, so they compare only between sites with like neighbours, and to about 0.03 electron. In our tests such counts followed large changes of a gradient, but not always those of about 10%.", "Where the asymmetry is near 1, Vzz's sign and axis say little.", "The remaining notes are on the crystal's structure and ground state.", "The crystal's relaxation began in space group Pnma with 60 atoms in the primitive cell, and ended within 0.03 Å of the higher symmetry of space group Pbam.", "The ground state's band edges weren't searched for again with spin–orbit coupling, so its gap with that may be too wide.", "Without spin–orbit coupling, a wide gap in r²SCAN of an oxide of Bi is typically within about 10% of the measured edge of absorption."]}, "run_times": {"this_property": ["r²SCAN single point with electric field gradients (30 atoms, 120 k-points, 800 eV cutoff): 27 s on 16 vCPUs (AMD EPYC).", "r²SCAN single point (30 atoms, 120 k-points): 15 s on 16 vCPUs (AMD EPYC).", "Together these used 11 vCPU-minutes."]}}